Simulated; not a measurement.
{"formula": "Yb2Co2SiC", "space_group": "Immm", "property": "orbital make-up of the electronic states", "method": {"name": "r²SCAN, with Löwdin's projections of the states", "program": "our DFT code", "known_error": "In our tests on 61 crystals, our DFT code and VASP agreed within 0.05 eV on a centre and 1 point on a share nine times in ten, but another choice of orbitals often changes a share by 10 to 60% of itself, and typically moves a centre by 0.1 eV, or by 0.3 for an early metal's d and 0.7 for a metal's p."}, "notes": ["Our DFT code projects the states on free atoms' orbitals, made orthogonal by Löwdin's method, and our own script averages over energy, so counts and shares are approximate.", "A shell's centre is the mean energy of the middle 80% of its filled states, over all its element's atoms, and its marks are the means around their 10% and 90% points. Its count includes its share of the bonds, so a formally empty shell has one too.", "Energies are from the Fermi level, and states are counted down to −12 eV, or −17 for Yb 5d, Si 3p and C 2p. A shell may have gaps between its marks, so its centre is a mean and needn't be a level. Weight in a distant band can pull a mark far out, and the centre too.", "Densities of states are of both spins, and are converged to about 5%, except beside narrow peaks and in dips. Those at the Fermi level are averaged over about 0.1 eV, so beside a steep edge they take in its tail.", "The rest of the states lies in shells that aren't named, such as most elements' outer s, or in no orbital, as between the atoms. Most metals' empty p shells aren't projected on, so their neighbours' counts and shares take in part of that weight.", "The d shell of Yb is wide enough to take in part of the neighbours' states, so its weight in the filled states and at the Fermi level can be too high.", "These states are calculated without spin–orbit coupling, which would split Yb 4f.", "The remaining notes are on the crystal's structure and ground state.", "r²SCAN binds trivalent Yb too weakly, by about 0.6 eV for each Yb atom beyond its usual error, and divalent YbCl₂ by 0.4, in our tests against measurement. It also puts Yb's filled 4f levels too high, which narrows the gap of a compound of divalent Yb or closes it."], "caution": "The crystal's structure or ground state is in some doubt; see the notes after the results.", "structure": {"cell": {"a": 3.82, "b": 5.972, "c": 8.535}, "sites": [["Yb", "4i", 0, 0, 0.31], ["Co", "4g", 0, 0.2061, 0], ["Si", "2b", 0, 0.5, 0.5], ["C", "2d", 0.5, 0, 0.5]], "relaxed_in": "r²SCAN", "starting_structure": "a guess, made by putting other elements into another crystal's structure, and relaxing or resizing it with learned potentials"}, "values": {"filled_shells": {"Yb 5d": {"electrons_per_atom": 1.8, "centre_eV": null, "lower_mark_eV": null, "upper_mark_eV": -0.8}, "Yb 4f": {"electrons_per_atom": 13.6, "centre_eV": -0.59, "lower_mark_eV": -0.9, "upper_mark_eV": -0.3}, "Co 3d": {"electrons_per_atom": 7.9, "centre_eV": -2.22, "lower_mark_eV": -4.4, "upper_mark_eV": -0.9}, "Si 3p": {"electrons_per_atom": 3.0, "centre_eV": -3.35, "lower_mark_eV": -5.1, "upper_mark_eV": -1.1}, "C 2p": {"electrons_per_atom": 3.3, "centre_eV": -3.87, "lower_mark_eV": -5.1, "upper_mark_eV": -1.4}}, "states_at_the_fermi_level_per_eV_per_atom": 1.28, "mean_states_per_eV_per_atom_in_ranges_from_the_fermi_level": {"−1.5 to 0 eV": 3.61, "−0.3 to 0 eV": 1.49, "0 to 0.3 eV": 0.76, "0 to 1.5 eV": 0.7}, "shares_at_the_fermi_level_percent": {"Yb 4f": 71, "Co 3d": 15, "Yb 5d": 6, "Si 3p": 3, "C 2p": 2, "the rest": 3}, "states_at_the_fermi_level_per_eV_per_atom_of_its_element": {"Yb 5d": 0.24, "Yb 4f": 2.71, "Co 3d": 0.58, "Si 3p": 0.24, "C 2p": 0.18}}, "ground_state": {"method": "r²SCAN", "program": "our DFT code", "energy_above_hull_meV_per_atom": 0, "magnetic_order": "antiferromagnetic", "kind_of_order_is_decided_in_this_method": false}, "notes_on_the_results": {"notes": ["Part of Yb 5d lies far down, among the s bands, which pull its lower mark down to −9.9 eV, and can pull its centre too, which comes out at −3.63 eV, so neither is given as a value.", "Within 1.5 eV of the Fermi level the density of states, per eV and atom and averaged over about 0.1 eV, is highest (12.81) at −0.65 eV. It stays above half of that from −0.78 to −0.53 eV. Within 1.5 eV of the Fermi level it is lowest (0.51) at +0.30 eV.", "The remaining notes are on the crystal's structure and ground state.", "The magnetic order is undecided, since the lowest states are too close to rank with confidence. DFT often gives a metal weak moments that the real one lacks, so this one's may not be real.", "Spin–orbit coupling takes the ground state's density of states at the Fermi level from 1.28 to 1.74 per eV per atom. So large a change may come from a sharp peak, and is then unreliable."]}, "run_times": {"this_property": ["Our DFT code, r²SCAN single point with density of states, with its SCF unconverged (12 atoms, 10×10×10 k-mesh, 18×18×18 k-mesh for the density of states, spin-polarised): 12 min on 16 vCPUs (Intel Xeon).", "Our DFT code, r²SCAN single point with density of states (12 atoms, 10×10×10 k-mesh, 18×18×18 k-mesh for the density of states, spin-polarised): 24 min on 32 vCPUs (Intel Xeon).", "Together these used 16 vCPU-hours."]}}